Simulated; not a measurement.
{"formula": "CuC10N2H8Cl4", "space_group": "P-1", "property": "orbital make-up of the electronic states", "method": {"name": "r²SCAN+rVV10, with Löwdin's projections of the states", "program": "our DFT code", "known_error": "In our tests on 61 crystals, our DFT code and VASP agreed within 0.05 eV on a centre and 1 point on a share nine times in ten, but another choice of orbitals often changes a share by 10 to 60% of itself, and typically moves a centre by 0.1 eV, or by 0.3 for an early metal's d and 0.7 for a metal's p."}, "notes": ["Our DFT code projects the states on free atoms' orbitals, made orthogonal by Löwdin's method, and our own script averages over energy, so counts and shares are approximate.", "A shell's centre is the mean energy of the middle 80% of its filled states, over all its element's atoms, and its marks are the means around their 10% and 90% points. Its count includes its share of the bonds, so a formally empty shell has one too.", "Energies are from the valence-band top, and states are counted down to −12 eV. A shell may have gaps between its marks, so its centre is a mean and needn't be a level. Weight in a distant band can pull a mark far out, and the centre too.", "The shares of the highest filled and the lowest empty state are means over any states that are degenerate with them. Those within 0.3 eV can differ, since a flatter band nearby can outweigh that state.", "The rest of the states lies in shells that aren't named, such as most elements' outer s, or in no orbital, as between the atoms. Most metals' empty p shells aren't projected on, so their neighbours' counts and shares take in part of that weight.", "The remaining notes are on the crystal's structure and ground state.", "r²SCAN binds monovalent Cu in halides too weakly against divalent Cu and the metal, by 0.3 to 0.5 eV for each Cu atom in our tests against measurement. So it makes the real CuCl, CuBr and CuI unstable, and halides with less Cu too stable.", "Without a U, the gap in r²SCAN+rVV10 of a compound with moments on an open d shell can be several times too narrow.", "r²SCAN+rVV10 can choose the wrong magnetic order, or give one to a crystal that really has none."], "caution": "Some of these results are doubtful; see the notes after them.", "structure": {"cell": {"a": 3.723, "b": 7.632, "c": 11.417, "alpha": 72.32, "beta": 90.36, "gamma": 86.35}, "sites": [["N", "2i", 0.0177, 0.9039, 0.8555], ["H", "2i", 0.022, 0.4975, 0.2069], ["H", "2i", 0.1374, 0.3506, 0.0426], ["H", "2i", 0.1608, 0.1521, 0.7388], ["H", "2i", 0.2971, 0.0292, 0.5651], ["Cu", "1a", 0, 0, 0], ["C", "2i", 0.0266, 0.6461, 0.7775], ["C", "2i", 0.0376, 0.273, 0.1307], ["C", "2i", 0.1268, 0.0092, 0.7469], ["C", "2i", 0.1578, 0.7544, 0.6678], ["C", "2i", 0.2027, 0.9396, 0.6503], ["Cl", "2i", 0.2682, 0.6575, 0.5531], ["Cl", "2i", 0.4133, 0.7661, 0.1023]], "relaxed_in": "r²SCAN+rVV10", "starting_structure": "a measured one from the Crystallography Open Database"}, "values": {"filled_shells": {"N 2p": {"electrons_per_atom": 3.6, "centre_eV": -5.42, "lower_mark_eV": -10.6, "upper_mark_eV": -1.9}, "H 1s": {"electrons_per_atom": 0.7, "centre_eV": -6.58, "lower_mark_eV": -10.7, "upper_mark_eV": -4.1}, "Cu 3d": {"electrons_per_atom": 9.3, "centre_eV": -2.09, "lower_mark_eV": -3.9, "upper_mark_eV": -0.6}, "C 2p": {"electrons_per_atom": 2.7, "centre_eV": -5.7, "lower_mark_eV": -10.3, "upper_mark_eV": -1.9}, "Cl 3p": {"electrons_per_atom": 5.3, "centre_eV": -2.69, "lower_mark_eV": -5.9, "upper_mark_eV": -0.9}}, "shares_within_0.3_eV_of_the_valence_band_top_percent": {"Cl 3p": 43, "Cu 3d": 35, "N 2p": 12, "C 2p": 3, "H 1s": 1, "the rest": 6}, "shares_within_0.3_eV_of_the_conduction_band_bottom_percent": {"Cu 3d": 53, "Cl 3p": 23, "N 2p": 12, "C 2p": 3, "H 1s": 1, "the rest": 7}, "shares_of_the_highest_filled_state_percent": {"Cl 3p": 45, "Cu 3d": 29, "N 2p": 15, "C 2p": 4, "H 1s": 1, "the rest": 6}, "shares_of_the_lowest_empty_state_percent": {"Cu 3d": 53, "Cl 3p": 24, "N 2p": 11, "C 2p": 3, "H 1s": 1, "the rest": 7}}, "ground_state": {"method": "r²SCAN+rVV10", "program": "our DFT code", "energy_above_hull_meV_per_atom": 285, "magnetic_order": "antiferromagnetic"}, "notes_on_the_results": {"notes": ["What a shell has below the lowest energy that is counted, as in the 2s bands of N, O and F, is left out, so its count can be short. That limit may run through a band here, so the marks and centres of N 2p, H 1s and C 2p may depend on it.", "The remaining notes are on the crystal's structure and ground state.", "Its volume ends 6% smaller than in the measured structure from which it began. The calculation leaves out thermal and zero-point expansion."]}, "run_times": {"this_property": ["Our DFT code, r²SCAN+rVV10 single point with density of states (50 atoms, 48 k-points, 320-point k-mesh for the density of states, spin-polarised): 6.8 min on 16 vCPUs (AMD EPYC)."]}}